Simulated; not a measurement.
{"material": "amorphous Cu₂₅Nb₁₈.₈Ni₁₈.₈Ti₁₈.₈Zr₁₈.₈", "nominal_atomic_percent": {"Cu": 25.0, "Nb": 18.8, "Ni": 18.8, "Ti": 18.8, "Zr": 18.8}, "how_its_cells_were_made": "The learned potential PET-MAD-S 1.6 cooled 6 melts of about 101 atoms (starting temperature 1900 to 2200 K) at 15 to 17 K/ps, with its pressure corrected to DFT's, to 45% of their starting temperature, and then to 300 K in a few ps. VASP, in r²SCAN at one k-point, without spin, then relaxed each glass's atoms and volume at 0 K. So fast a quench leaves more disorder than a real glass has, and the composition may really crystallise or unmix.", "cell": "Number 5 of 6. One cell's values scatter about the glass's.", "atoms_in_the_cell": {"Cu": 25, "Nb": 19, "Ni": 19, "Ti": 19, "Zr": 19}, "structure": {"method": "A learned potential's quench, relaxed in r²SCAN by VASP.", "cubic_cell_side_angstrom": 11.681, "positions_angstrom": {"Cu": [[9.99, 0.2, 7.28], [3.98, 1.8, 5.96], [8.94, 10.38, 9.52], [10.71, 9.75, 8.11], [7.34, 4.17, 6.08], [6.86, 2.15, 8.65], [1.51, 1.69, 5.92], [5.7, 5.91, 6.11], [5.17, 3.48, 7.12], [6.49, 1.76, 5.97], [7.48, 7.18, 10.3], [11.07, 5.41, 0.96], [0.33, 11.2, 6.22], [4.74, 10.24, 10.58], [1.42, 6.36, 11.68], [6.89, 0.03, 10.22], [4.89, 10.03, 7.99], [2.51, 11.57, 11.13], [5.26, 11.26, 5.87], [7.67, 4.98, 11.27], [11.44, 7.96, 0.8], [5.4, 3.6, 4.54], [6.81, 9.34, 9.18], [7.13, 5.43, 4.05], [10.77, 10.75, 4.02]], "Nb": [[9.8, 4.64, 4.9], [10.04, 0.85, 2.15], [7.63, 7.83, 3.07], [4.93, 0.4, 0.71], [11.34, 2.85, 7.59], [1.81, 6.97, 4.97], [2.06, 8.06, 2.34], [6.14, 10.11, 3.13], [0.65, 4.36, 5.38], [4.66, 8.8, 1.36], [9.94, 5.23, 7.81], [1.66, 5.39, 2.7], [1.38, 5.72, 7.7], [7.4, 0.67, 1.67], [8.1, 11.52, 4.5], [6.59, 2.42, 11.26], [9.44, 9.37, 5.65], [11.06, 7.3, 6.49], [3.77, 9.45, 4.4]], "Ni": [[0.51, 10.12, 1.92], [4.68, 3.39, 9.5], [2.44, 7.32, 9.4], [4.21, 5.56, 8.17], [6.24, 6.95, 0.77], [2.9, 0.15, 4.51], [2.59, 1.53, 1.28], [8.9, 3.66, 9.48], [2.38, 2.38, 10.4], [9.15, 11.49, 0.04], [9.55, 8.51, 10.87], [9.67, 5.87, 10.38], [5.34, 5.15, 11.02], [6.32, 7.37, 7.92], [5.52, 2.62, 2.18], [4.15, 4.6, 2.7], [9.07, 5.06, 2.51], [2.71, 9.97, 9.17], [1.56, 3.9, 0.64]], "Ti": [[2.86, 11.21, 6.79], [6.44, 4.79, 1.72], [11.34, 3.33, 2.66], [8.82, 7.93, 8.26], [3.33, 4.82, 5.74], [0.91, 0.57, 3.1], [2.96, 10.83, 2.16], [0.43, 1.48, 0.17], [3.76, 6.23, 0.84], [1.28, 8.99, 7.57], [5.23, 0.88, 3.73], [2.48, 3.08, 7.95], [8.79, 2.53, 7.03], [8.92, 6.9, 0.88], [1.12, 9.5, 4.65], [8.32, 6.64, 5.93], [2.89, 4.97, 10.08], [3.99, 3.32, 0.38], [2.37, 8.93, 11.41]], "Zr": [[0.98, 0.42, 8.81], [9.6, 1.29, 9.76], [6.53, 8.83, 5.8], [11.53, 7.4, 9.62], [10.81, 7.21, 3.48], [4.83, 7.63, 10.06], [3.78, 7.8, 6.91], [11.41, 10.34, 11.06], [9.33, 3.21, 0.57], [0.06, 4.04, 10.16], [7.24, 9.56, 0.13], [4.36, 0.93, 9.18], [2.74, 2.73, 3.57], [10.61, 1.62, 4.99], [9.54, 9.66, 2.06], [7.98, 2.71, 3.65], [7.42, 11.39, 7.49], [6.82, 4.98, 8.69], [4.72, 6.85, 3.71]]}}, "density": {"method": "The volume that VASP's r²SCAN gave after the learned potential's quench.", "known_error": "Against 31 measured amorphous metals it was 3% high on average, and its root-mean-square error in a change was 9%.", "g_per_cm3": 7.41}, "resistivity": {"method": "Calculated by the Kubo–Greenwood formula, in r²SCAN without spin, by our plane-wave PAW DFT code, at 500 eV on a shifted 3×3×3 mesh. The formula's delta function is broadened to a half-width of 0.1 eV at 1/e of its height. The conductivity is averaged over the axes. The structure is VASP's relaxed one, with no thermal motion, so the temperature enters only by the Fermi function. Spin–orbit coupling, localisation beyond the cell, and a real sample's impurities, voids and surfaces are left out.", "known_error": "It narrowly missed our bar on 93 measured amorphous metals with under 40% of Mn, Fe and Co. It was about 10% low on average, and the root-mean-square error of the logarithm was 26% (32% among films), against 53% for one constant. By a split made afterwards, the 71 that are based on transition metals give 21% against 28%, with 83% of clearly different pairs in the right order, where our bar is 85%. All ten that measure over 300 µΩ cm came out at 0.4 to 0.7 of that. Only one of the 93 held nitrogen, and none was a boride or phosphide of an early transition metal.", "cautions": ["Some of these results are doubtful; see the notes after them."], "at_300_k_microohm_cm": 169.0, "at_other_broadenings_microohm_cm": {"0.05 eV": 173.0, "0.2 eV": 160.0, "0.4 eV": 147.0}, "notes_on_the_results": {"cautions": ["In this cell, the program found no broadening at which the conductivity is level at 300 K.", "Among the checked alloys that were calculated at 100 to 200 µΩ cm, one constant did as well as this method (22%), so a small difference from another such alloy may not be real."]}}, "density_of_states": {"method": "Our sums over the same levels, in r²SCAN without spin, by our plane-wave PAW DFT code, each broadened by exp(−x²/s²) with s = 0.15 eV, and counting both spins.", "known_error": "It wasn't checked against measurements. A measured Sommerfeld coefficient is larger than the bare one, by the electrons' coupling to vibrations and spins.", "at_the_fermi_level_per_ev_and_atom": 0.86}, "run_times": ["r²SCAN ground state and Kubo–Greenwood sums in our DFT code (101 atoms): 407 s on 16 vCPUs (AMD EPYC)."]}